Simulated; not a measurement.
{"formula": "BaRuGa2Al", "space_group": "P4/mmm", "property": "Mössbauer parameters", "of": {"nucleus": "99Ru"}, "method": {"name": "r²SCAN", "program": "dft", "known_error": "In our tests its isomer shifts missed 11 measured ones by 0.06 mm/s on average, of a range of 1.9."}, "notes": ["The parameters are for atoms at rest. Velocities are for the γ ray of 89.4 keV. The coupling is eQVzz, for the excited level's tabulated quadrupole moment Q of +231 mb (Stone, IAEA, INDC(NDS)-0833, 2021).", "The isomer shift is against Ru metal, from the density at the nucleus by a straight line that is fitted to the measured shifts of 11 sites. Four of those are complex ions, which we calculated in salts of our own choice. We haven't compared this nucleus's calculated couplings with measured ones."], "values": {"sites": {"Ru": {"isomer_shift_mm_per_s": -0.23, "quadrupole_coupling_mm_per_s": 0.03, "Vzz_1e21_V_per_m2": 0.41, "asymmetry": 0, "Vzz_axis": "along c (towards a neighbouring Al)"}}}, "structure": {"cell": {"a": 4.848, "c": 4.793}, "sites": [["Ba", "1a", 0, 0, 0], ["Ru", "1d", 0.5, 0.5, 0.5], ["Ga", "2e", 0, 0.5, 0.5], ["Al", "1c", 0.5, 0.5, 0]], "relaxed_in": "r²SCAN", "starting_structure": "a calculated one from the Alexandria database"}, "ground_state": {"method": "r²SCAN", "program": "dft", "energy_above_hull_meV_per_atom": 124, "magnetic_order": "none"}, "notes_on_the_results": {"notes": ["By Löwdin's projections, Ru's d orbitals hold 7.59 electrons, and dxy + dx²−y² − (dxz + dyz)/2 − dz² is −0.11, with z along the axis of Vzz. These counts move charge from anions to cations, so they compare only between sites with like neighbours, and to about 0.03 electron. A positive imbalance makes Vzz more positive, but uneven p orbitals, which aren't counted, often outweigh it."]}, "run_times": {"this_property": ["r²SCAN single point with electric field gradients, 2 runs (5 atoms): 11 s (1,694 k-points) and 19 s (3,528 k-points) on 4 vCPUs (AMD EPYC).", "r²SCAN single point (5 atoms, 768 k-points): 10 s on 4 vCPUs (AMD EPYC).", "Together these used 2.7 vCPU-minutes."]}}